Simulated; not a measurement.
{"formula": "Ir2Sn3", "space_group": "P6_3/mmc", "property": "orbital make-up of the electronic states", "method": {"name": "r²SCAN, with Löwdin's projections of the states", "program": "our DFT code", "known_error": "In our tests on 61 crystals, our DFT code and VASP agreed within 0.05 eV on a centre and 1 point on a share nine times in ten, but another choice of orbitals often changes a share by 10 to 60% of itself, and typically moves a centre by 0.1 eV, or by 0.3 for an early metal's d and 0.7 for a metal's p."}, "notes": ["Our DFT code projects the states on free atoms' orbitals, made orthogonal by Löwdin's method, and our own script averages over energy, so counts and shares are approximate.", "A shell's centre is the mean energy of the middle 80% of its filled states, over all its element's atoms, and its marks are the means around their 10% and 90% points. Its count includes its share of the bonds, so a formally empty shell has one too.", "Energies are from the Fermi level, and states are counted down to −12 eV, or −17 for Sn 5s and Sn 5p. A shell may have gaps between its marks, so its centre is a mean and needn't be a level. Weight in a distant band can pull a mark far out, and the centre too.", "Densities of states are of both spins, and are converged to about 5%, except beside narrow peaks and in dips. Those at the Fermi level are averaged over about 0.1 eV, so beside a steep edge they take in its tail.", "The rest of the states lies in shells that aren't named, such as most elements' outer s, or in no orbital, as between the atoms. Most metals' empty p shells aren't projected on, so their neighbours' counts and shares take in part of that weight.", "These states are calculated without spin–orbit coupling, which would split Ir 5d and Sn 5p."], "values": {"filled_shells": {"Ir 5d": {"electrons_per_atom": 8.2, "centre_eV": -2.59, "lower_mark_eV": -4.8, "upper_mark_eV": -0.9}, "Sn 5s": {"electrons_per_atom": 1.4, "centre_eV": -7.68, "lower_mark_eV": -10.2, "upper_mark_eV": -2.8}, "Sn 5p": {"electrons_per_atom": 2.5, "centre_eV": -3.68, "lower_mark_eV": -7.9, "upper_mark_eV": -0.7}}, "states_at_the_fermi_level_per_eV_per_atom": 0.32, "mean_states_per_eV_per_atom_in_ranges_from_the_fermi_level": {"−1.5 to 0 eV": 0.74, "−0.3 to 0 eV": 0.41, "0 to 0.3 eV": 0.28, "0 to 1.5 eV": 0.29}, "shares_at_the_fermi_level_percent": {"Ir 5d": 43, "Sn 5p": 43, "Sn 5s": 7, "the rest": 7}, "states_at_the_fermi_level_per_eV_per_atom_of_its_element": {"Ir 5d": 0.34, "Sn 5s": 0.039, "Sn 5p": 0.23}}, "structure": {"cell": {"a": 4.231, "c": 13.31}, "sites": [["Ir", "4f", "1/3", "2/3", 0.1455], ["Sn", "2b", 0, 0, 0.25], ["Sn", "4f", "1/3", "2/3", 0.5672]], "relaxed_in": "r²SCAN", "starting_structure": "a calculated one from the Alexandria database"}, "ground_state": {"method": "r²SCAN", "program": "our DFT code", "energy_above_hull_meV_per_atom": 21, "magnetic_order": "none"}, "notes_on_the_results": {"notes": ["Within 1.5 eV of the Fermi level the density of states, per eV and atom and averaged over about 0.1 eV, is highest (1.34) at the lower end of that range. Within 1.5 eV of the Fermi level it is lowest (0.27) at +0.25 eV."]}, "run_times": {"this_property": ["Our DFT code, r²SCAN single point with density of states (10 atoms, 300 k-points, 1,620-point k-mesh for the density of states): 18 s on 16 vCPUs (AMD EPYC)."]}}